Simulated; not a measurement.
{"formula": "ScIr3", "space_group": "I4/mmm", "property": "Mössbauer parameters", "of": {"nucleus": "193Ir"}, "method": {"name": "r²SCAN", "program": "dft", "known_error": "These runs use's own PAW data, which differ from the ground state's."}, "notes": ["Spin–orbit coupling is left out, which can move the gradients at and beside Ir. In our tests it moved some heavy elements' by next to nothing, and Bi's in Bi₂Se₃ by over half."], "caution": "Some of these results are doubtful; see the notes after them.", "values": {"sites": {"Ir1": {"isomer_shift_mm_per_s": 0.68, "quadrupole_splitting_mm_per_s": -0.96, "Vzz_1e21_V_per_m2": -6.2, "asymmetry": 0.16, "Vzz_axis": "at right angles to c"}, "Ir2": {"isomer_shift_mm_per_s": 0.59, "quadrupole_splitting_mm_per_s": 1.98, "Vzz_1e21_V_per_m2": 12.8, "asymmetry": 0, "Vzz_axis": "along c"}, "Ir3": {"isomer_shift_mm_per_s": 0.58, "quadrupole_splitting_mm_per_s": -1.16, "Vzz_1e21_V_per_m2": -7.49, "asymmetry": 0, "Vzz_axis": "along c"}}, "mean_isomer_shift_mm_per_s": 0.62}, "structure": {"cell": {"a": 3.908, "c": 15.793}, "sites": [["Sc", "4e", 0, 0, 0.1195], ["Ir", "4c", 0, 0.5, 0], ["Ir", "4d", 0, 0.5, 0.25], ["Ir", "4e", 0, 0, 0.3726]], "relaxed_in": "r²SCAN", "starting_structure": "a calculated one from the Alexandria database"}, "ground_state": {"method": "r²SCAN", "program": "dft", "energy_above_hull_meV_per_atom": 32, "magnetic_order": "none"}, "notes_on_the_results": {"notes": ["The parameters are for atoms at rest. Velocities are for the γ ray of 73 keV. The splitting has the sign of eQVzz, for the ground level's tabulated quadrupole moment Q of +751 mb (Stone, IAEA, INDC(NDS)-0833, 2021). A site's number counts its element's sites in the structure's order.", "At Ir1, a coarser mesh of k-points changes the quadrupole splitting by 0.05 mm/s.", "By Löwdin's projections in the DFT code, Ir1's d orbitals hold 7.95 electrons, and dxy + dx²−y² − (dxz + dyz)/2 − dz² is +0.14, with z along the axis of Vzz; Ir2's d orbitals hold 7.98 electrons, and dxy + dx²−y² − (dxz + dyz)/2 − dz² is −0.05, with z along the axis of Vzz; Ir3's d orbitals hold 7.95 electrons, and dxy + dx²−y² − (dxz + dyz)/2 − dz² is +0.14, with z along the axis of Vzz. These counts move charge from anions to cations, so they compare only between sites with like neighbours, and to about 0.03 electron. A positive imbalance makes Vzz more positive, but uneven p orbitals, which aren't counted, often outweigh it.", "The isomer shift is against Ir metal, from the density at the nucleus by a straight line that is fitted to the measured shifts of 7 sites. So few sites make the known error itself unsure, and five of them are complex ions, which we calculated in salts of our own choice.", "The remaining notes are on the crystal's structure and ground state.", "Another structure of this formula, one from the Materials Project in space group Pm-3m, lies 25 meV per atom below the crystal."]}, "run_times": {"this_property": ["r²SCAN single point with electric field gradients (8 atoms, 3,087 k-points): 72 s on 4 vCPUs (Intel Xeon).", "r²SCAN single point with electric field gradients on a coarser k-mesh as a check (8 atoms, 1,600 k-points): 59 s on 4 vCPUs (Intel Xeon).", "r²SCAN single point (8 atoms, 800 k-points): 21 s on 4 vCPUs (Intel Xeon).", "Together these used 10 vCPU-minutes."]}}